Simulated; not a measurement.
{"formula": "CrRh5Zn2", "space_group": "I4/mmm", "property": "electric field gradients and quadrupole couplings", "method": {"name": "r²SCAN", "program": "dft", "known_error": "In our tests on 74 crystals, none a known magnet or with a U, 83 quadrupole couplings lay typically 10% from the measured ones, but small ones can be far off, and in four salts with nearly degenerate d orbitals Fe's Mössbauer splittings were mostly 1.6 to 3 times too large."}, "notes": ["The gradients are for atoms at rest. Vzz is the tensor's principal value of largest size. A coupling is the size of eQVzz/h, for the isotope's tabulated quadrupole moment Q (Stone, IAEA, INDC(NDS)-0833, 2021). A site's number counts its element's sites in the structure's order.", "The gradients are those of the magnetic state, whose order, uneven filling of the orbitals or slight distortion can give a site a gradient or an asymmetry that the structure's symmetry forbids. Where it makes a site's atoms differ, the largest is given. An NQR line leaves out the hyperfine field of that order, which would split it.", "The remaining notes are on the crystal's structure and ground state.", "r²SCAN puts the magnetic metals Cr, Fe and Co too low in energy beside many of their compounds, so one that has been made can seem unstable, most of all where that element is among its competing phases.", "r²SCAN can give a metal moments that are too large, or that the real one lacks, and can choose the wrong order."], "caution": "Some of these results are doubtful; see the notes after them.", "values": {"sites": {"Cr": {"Vzz_1e21_V_per_m2": -2.02, "asymmetry": 0.0, "isotope": "53Cr", "quadrupole_coupling_size_MHz": 7.33, "highest_NQR_line_MHz": 3.66}, "Rh1": {"Vzz_1e21_V_per_m2": -4.55, "asymmetry": 0.0}, "Rh2": {"Vzz_1e21_V_per_m2": 3.54, "asymmetry": 0.45}, "Zn": {"Vzz_1e21_V_per_m2": -1.4, "asymmetry": 0.0, "Vzz_axis": "along c", "isotope": "67Zn", "quadrupole_coupling_size_MHz": 4.13, "highest_NQR_line_MHz": 1.24}}}, "structure": {"cell": {"a": 3.891, "c": 14.235}, "sites": [["Cr", "2a", 0, 0, 0], ["Rh", "2b", 0, 0, 0.5], ["Rh", "8g", 0, 0.5, 0.1257], ["Zn", "4e", 0, 0, 0.2495]], "relaxed_in": "r²SCAN", "starting_structure": "a calculated one from the Alexandria database"}, "ground_state": {"method": "r²SCAN", "program": "dft", "energy_above_hull_meV_per_atom": 46, "magnetic_order": "ferromagnetic"}, "notes_on_the_results": {"notes": ["At Cr, Rh1 and Rh2, a coarser mesh of k-points may change the gradient by up to a quarter, or by 0.04 × 10²¹ V/m² where it is small."]}, "run_times": {"this_property": ["r²SCAN single point with electric field gradients, 2 runs (8 atoms, spin-polarised): 35 s (1,728 k-points) and 69 s (3,888 k-points) on 16 vCPUs (AMD EPYC)."]}}